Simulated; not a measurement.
{"formula": "NbVO4", "space_group": "C222_1", "property": "electric field gradients and quadrupole couplings", "method": {"name": "r²SCAN+U (U = 1 eV on V)", "program": "dft", "known_error": "In our tests on 74 crystals, none a known magnet or with a U, 83 quadrupole couplings lay typically 10% from the measured ones, but small ones can be far off, and in four salts with nearly degenerate d orbitals Fe's Mössbauer splittings were mostly 1.6 to 3 times too large."}, "notes": ["The gradients are for atoms at rest. Vzz is the tensor's principal value of largest size. A coupling is the size of eQVzz/h, for the isotope's tabulated quadrupole moment Q (Stone, IAEA, INDC(NDS)-0833, 2021). A site's number counts its element's sites in the structure's order.", "The gradients are those of the magnetic state, whose order, uneven filling of the orbitals or slight distortion can give a site a gradient or an asymmetry that the structure's symmetry forbids. Where it makes a site's atoms differ, the largest is given. An NQR line leaves out the hyperfine field of that order, which would split it.", "The remaining notes are on the crystal's structure and ground state.", "In our tests on oxides, the gap in r²SCAN with a U missed measured ones by 0.5 eV on average, and was about as often too wide as too narrow.", "r²SCAN+U can choose the wrong magnetic order, or give one to a crystal that really has none."], "caution": "Some of these results are doubtful; see the notes after them.", "structure": {"cell": {"a": 5.502, "b": 5.526, "c": 9.658}, "sites": [["Nb", "4b", 0, 0.2287, 0.25], ["V", "4a", 0.7386, 0, 0], ["O", "8c", 0.0021, 0.2448, 0.0441], ["O", "8c", 0.2456, 0.5036, 0.7847]], "relaxed_in": "r²SCAN+U (U = 1 eV on V)", "starting_structure": "a calculated one from the Materials Project"}, "values": {"sites": {"Nb": {"Vzz_1e21_V_per_m2": -4.95, "asymmetry": 0.1, "Vzz_axis": "at 68° to its shortest bond (to O)", "isotope": "93Nb", "quadrupole_coupling_size_MHz": 38.3, "highest_NQR_line_MHz": 6.38}, "V": {"Vzz_1e21_V_per_m2": -5.59, "asymmetry": 0.52, "isotope": "51V", "quadrupole_coupling_size_MHz": 7.03, "highest_NQR_line_MHz": 1.46}, "O1": {"Vzz_1e21_V_per_m2": 1.9, "asymmetry": 0.94, "isotope": "17O", "quadrupole_coupling_size_MHz": 1.18, "highest_NQR_line_MHz": 0.314}, "O2": {"Vzz_1e21_V_per_m2": -2.11, "asymmetry": 0.77, "isotope": "17O", "quadrupole_coupling_size_MHz": 1.31, "highest_NQR_line_MHz": 0.359}}}, "ground_state": {"method": "r²SCAN+U", "program": "dft", "energy_above_hull_meV_per_atom": 62, "magnetic_order": "ferromagnetic"}, "notes_on_the_results": {"notes": ["Among the atoms of Nb, Vzz lies along 2 different directions.", "By Löwdin's projections, Nb's d orbitals hold 2.99 electrons, and dxy + dx²−y² − (dxz + dyz)/2 − dz² is −0.02, with z along the axis of Vzz. These counts move charge from anions to cations, so they compare only between sites with like neighbours, and to about 0.03 electron. A positive imbalance makes Vzz more positive, but uneven p orbitals, which aren't counted, often outweigh it.", "Where the asymmetry is near 1, Vzz's sign and axis say little.", "The remaining notes are on the crystal's structure and ground state.", "The crystal lies 62 meV per atom above another structure of this formula, one from OQMD in space group C2/m.", "The electrons with a U may settle in several states, and this is the lowest that a search found in this cell."]}, "run_times": {"this_property": ["r²SCAN+U single point with electric field gradients (12 atoms, 256 k-points, spin-polarised): 75 s on 4 vCPUs (AMD EPYC).", "r²SCAN+U single point (12 atoms, 256 k-points, spin-polarised): 89 s on 4 vCPUs (AMD EPYC).", "Together these used 11 vCPU-minutes."]}}